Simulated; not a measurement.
{"formula": "Ca3Au4Zn2Sn2", "space_group": "P-3m1", "property": "Mössbauer parameters", "of": {"nucleus": "197Au"}, "method": {"name": "r²SCAN", "program": "dft", "known_error": "Those of linear gold(I) were 11 to 38% too small, and those of square-planar gold(III) up to 1.9 mm/s off, most of all where the measured one is near zero."}, "notes": ["Spin–orbit coupling is left out, which can move the gradients at and beside Au and Sn. In our tests it moved some heavy elements' by next to nothing, and Bi's in Bi₂Se₃ by over half.", "The line was fitted to shifts from −1.47 to +2.45 mm/s, so one outside that range may be further off."], "structure": {"cell": {"a": 4.599, "c": 13.956}, "sites": [["Ca", "1a", 0, 0, 0], ["Ca", "2c", 0, 0, 0.2626], ["Au", "2d", "1/3", "2/3", 0.1281], ["Au", "2d", "1/3", "2/3", 0.6211], ["Zn", "2d", "1/3", "2/3", 0.8631], ["Sn", "2d", "1/3", "2/3", 0.4168]], "relaxed_in": "r²SCAN", "starting_structure": "a calculated one from the Alexandria database"}, "values": {"sites": {"Au1": {"isomer_shift_mm_per_s": null, "quadrupole_splitting_mm_per_s": 3.17, "Vzz_1e21_V_per_m2": 29.9, "asymmetry": 0, "Vzz_axis": "along c"}, "Au2": {"isomer_shift_mm_per_s": null, "quadrupole_splitting_mm_per_s": 1.92, "Vzz_1e21_V_per_m2": 18.1, "asymmetry": 0, "Vzz_axis": "along c (towards a neighbouring Sn)"}}}, "ground_state": {"method": "r²SCAN", "program": "dft", "energy_above_hull_meV_per_atom": 125, "magnetic_order": "none"}, "notes_on_the_results": {"notes": ["The parameters are for atoms at rest. Velocities are for the γ ray of 77.3 keV. The splitting has the sign of eQVzz, for the ground level's tabulated quadrupole moment Q of +547 mb (Stone, IAEA, INDC(NDS)-0833, 2021). A site's number counts its element's sites in the structure's order.", "At Au1 the isomer shift comes out as +5.60 mm/s.", "At Au2 the isomer shift comes out as +4.94 mm/s.", "By Löwdin's projections in the DFT code, Au1's d orbitals hold 9.74 electrons, and dxy + dx²−y² − (dxz + dyz)/2 − dz² is −0.04, with z along the axis of Vzz; Au2's d orbitals hold 9.63 electrons, and dxy + dx²−y² − (dxz + dyz)/2 − dz² is −0.01, with z along the axis of Vzz. These counts move charge from anions to cations, so they compare only between sites with like neighbours, and to about 0.03 electron. A positive imbalance makes Vzz more positive, but uneven p orbitals, which aren't counted, often outweigh it.", "The isomer shift is against a source in Pt, from the density at the nucleus by a straight line that is fitted to the measured shifts of 12 sites. It misses those by nearly a fifth of their range, so the shift isn't given as a value."]}, "run_times": {"this_property": ["r²SCAN single point with electric field gradients (11 atoms, 960 k-points): 2.5 min on 4 vCPUs (Intel Xeon).", "r²SCAN single point with electric field gradients on a coarser k-mesh as a check (11 atoms, 450 k-points): 31 s on 4 vCPUs (Intel Xeon).", "r²SCAN single point (11 atoms, 450 k-points): 1.7 min on 4 vCPUs (Intel Xeon).", "Together these used 19 vCPU-minutes."]}}